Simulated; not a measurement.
{"formula": "Ni2Pt6Ga", "space_group": "C2/m", "property": "orbital make-up of the electronic states", "method": {"name": "r²SCAN, with Löwdin's projections of the states", "program": "our DFT code", "known_error": "In our tests on 61 crystals, our DFT code and VASP agreed within 0.05 eV on a centre and 1 point on a share nine times in ten, but another choice of orbitals often changes a share by 10 to 60% of itself, and typically moves a centre by 0.1 eV, or by 0.3 for an early metal's d and 0.7 for a metal's p."}, "notes": ["Our DFT code projects the states on free atoms' orbitals, made orthogonal by Löwdin's method, and our own script averages over energy, so counts and shares are approximate.", "A shell's centre is the mean energy of the middle 80% of its filled states, over all its element's atoms, and its marks are the means around their 10% and 90% points. Its count includes its share of the bonds, so a formally empty shell has one too.", "Energies are from the Fermi level, and states are counted down to −12 eV, or −17 for Ga 4s and Ga 4p. A shell may have gaps between its marks, so its centre is a mean and needn't be a level. Weight in a distant band can pull a mark far out, and the centre too.", "Densities of states are of both spins, and are converged to about 5%, except beside narrow peaks and in dips. Those at the Fermi level are averaged over about 0.1 eV, so beside a steep edge they take in its tail.", "The rest of the states lies in shells that aren't named, such as most elements' outer s, or in no orbital, as between the atoms. Most metals' empty p shells aren't projected on, so their neighbours' counts and shares take in part of that weight.", "These states are calculated without spin–orbit coupling, which would split Pt 5d.", "The remaining notes are on the crystal's structure and ground state.", "r²SCAN can give a metal moments that are too large, or that the real one lacks, and can choose the wrong order."], "structure": {"cell": {"a": 8.481, "b": 3.894, "c": 8.064, "beta": 105.42}, "sites": [["Ni", "4i", 0.3237, 0, 0.7689], ["Pt", "4i", 0.0057, 0, 0.3179], ["Pt", "4i", 0.3362, 0, 0.4466], ["Pt", "4i", 0.339, 0, 0.1004], ["Ga", "2a", 0, 0, 0]], "relaxed_in": "r²SCAN", "starting_structure": "a calculated one from the Alexandria database"}, "values": {"filled_shells": {"Ni 3d": {"electrons_per_atom": 8.7, "centre_eV": -2.14, "lower_mark_eV": -4.3, "upper_mark_eV": -0.7}, "Pt 5d": {"electrons_per_atom": 9.0, "centre_eV": -3.54, "lower_mark_eV": -6.1, "upper_mark_eV": -1.0}, "Ga 4s": {"electrons_per_atom": 1.2, "centre_eV": -7.85, "lower_mark_eV": -9.9, "upper_mark_eV": -2.4}, "Ga 4p": {"electrons_per_atom": 2.3, "centre_eV": -4.8, "lower_mark_eV": -7.5, "upper_mark_eV": -1.5}}, "states_at_the_fermi_level_per_eV_per_atom": 0.61, "mean_states_per_eV_per_atom_in_ranges_from_the_fermi_level": {"−1.5 to 0 eV": 1.23, "−0.3 to 0 eV": 0.69, "0 to 0.3 eV": 0.68, "0 to 1.5 eV": 0.52}, "shares_at_the_fermi_level_percent": {"Pt 5d": 57, "Ni 3d": 32, "Ga 4p": 2, "Ga 4s": 1, "the rest": 8}, "states_at_the_fermi_level_per_eV_per_atom_of_its_element": {"Ni 3d": 0.87, "Pt 5d": 0.52, "Ga 4s": 0.073, "Ga 4p": 0.13}}, "ground_state": {"method": "r²SCAN", "program": "our DFT code", "energy_above_hull_meV_per_atom": 26, "magnetic_order": "ferromagnetic"}, "notes_on_the_results": {"notes": ["Within 1.5 eV of the Fermi level the density of states, per eV and atom and averaged over about 0.1 eV, is highest (1.70) at −1.35 eV. Within 1.5 eV of the Fermi level it is lowest (0.28) at the upper end of that range.", "The remaining notes are on the crystal's structure and ground state.", "Another structure of this formula, one from Alexandria in space group P4_2/mnm, lies 9 meV per atom below the crystal."]}, "run_times": {"this_property": ["Our DFT code, r²SCAN single point with density of states (9 atoms, 500 k-points, 3,249-point k-mesh for the density of states, spin-polarised): 2.0 min on 16 vCPUs (AMD EPYC)."]}}